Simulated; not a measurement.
{"formula": "LiAm(CN2)2", "space_group": "P2_1/m", "property": "band gap", "method": {"name": "HSE06, without phonons or spin–orbit coupling", "program": "our DFT code", "known_error": "We have no test on such magnets, and in our tests on four magnetic dioxides of actinides HSE06 missed the measured gap by 0.3 eV on average."}, "notes": ["The least direct gap is taken within one spin.", "With americium this gap may depend on the code: in our one test, of its diiodide, VASP's was 0.4 eV narrower than our DFT code's.", "Spin–orbit coupling, which is left out, splits the 5f bands of americium, and may change this gap markedly.", "HSE06's band edges were sought on its k-mesh, at points where the ground state's bands lie at or near their edges, and where its own levels pointed to a narrower gap. So a place that symmetry doesn't fix is usually taken from those bands, and is only rough.", "HSE06 with spin–orbit coupling isn't set up here for magnets.", "Coordinates of k are in the reciprocal axes of the conventional cell.", "The remaining notes are on the crystal's structure and ground state.", "Nearly all the compounds of Am from which the hull is built are copies of like elements' compounds, so a missing competing phase is likelier than usual.", "A partly filled 5f shell has several states in r²SCAN, and a calculation can end in one that is up to 0.1 eV per atom above the lowest, with another gap and another ranking of the magnetic orders. In our tests against measurement, r²SCAN bound trivalent americium too weakly, by about 0.8 eV for each Am atom, and tetravalent by 0.4. So it can make americium divalent where it really isn't.", "The ground state's moments on americium are the spins alone, without the orbital moments that spin–orbit coupling brings. In trivalent americium, the usual kind, the orbital moment cancels the spin, so americium may really have no moment.", "r²SCAN puts the filled 5f levels of americium too high and the empty ones too low, so the real gap may be much wider than r²SCAN's.", "r²SCAN can choose the wrong magnetic order, or give one to a crystal that really has none."], "caution": "The crystal's structure or ground state is in some doubt; see the notes after the results.", "values": {"band_gap_eV": 2.17, "gap_type": "indirect", "valence_top_at": "zone-boundary point k = (0.5, 0, −0.5)", "conduction_bottom_at": "near k = (0, 0.3, 0.5)", "least_direct_gap_eV": 2.2, "least_direct_gap_at": "zone-boundary point k = (0.5, 0, −0.5)", "band_gap_with_spin_orbit_eV": null}, "structure": {"cell": {"a": 5.447, "b": 3.605, "c": 10.027, "beta": 100.8}, "sites": [["Li", "2e", 0.0824, 0.25, 0.3513], ["Am", "2e", 0.5289, 0.25, 0.8081], ["C", "2e", 0.7151, 0.25, 0.4707], ["C", "2e", 0.9193, 0.25, 0.1091], ["N", "2e", 0.1441, 0.25, 0.1546], ["N", "2e", 0.6924, 0.25, 0.0682], ["N", "2e", 0.6972, 0.25, 0.3454], ["N", "2e", 0.746, 0.25, 0.5939]], "relaxed_in": "r²SCAN", "starting_structure": "a guess, made by putting other elements into another crystal's structure, with its cell estimated from like compounds, by learned potentials and a fit to DFT's volumes"}, "ground_state": {"method": "r²SCAN", "program": "our DFT code", "energy_above_hull_meV_per_atom": 14, "band_gap_eV": 0.1, "band_gap_with_spin_orbit_eV": 0.0, "magnetic_order": "ferromagnetic", "kind_of_order_is_decided_in_this_method": false}, "notes_on_the_results": {"notes": ["Both edges belong to the majority spin.", "The remaining notes are on the crystal's structure and ground state.", "The magnetic order is undecided, since the lowest states are too close to rank with confidence.", "The gap depends on the order: in r²SCAN and on the same k-points, another state, with opposed spins and no net moment, has a gap that is 0.14 eV wider."]}, "run_times": {"this_property": ["Our DFT code, HSE06 single point with band energies, 2 runs (16 atoms, 36 k-points, bands at 9 k-points, spin-polarised): 6.4 to 7.6 min each on 16 vCPUs (Intel Xeon).", "Our DFT code, PBEsol+U single point, 2 runs (16 atoms, 12 k-points, spin-polarised): 8 to 20 s each on 4 vCPUs (Intel Xeon).", "Our DFT code, PBEsol+U search for the lowest filling of the orbitals (16 atoms, 12 k-points, spin-polarised, light settings): 82 s on 4 vCPUs (Intel Xeon).", "Together these used 3.9 vCPU-hours."]}}